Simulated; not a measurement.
{"material": "amorphous Y₆₇Hf₂₆Zr₇ oxynitride with 44% N", "family": "amorphous high-κ oxides", "design": {"base": "Y", "second": "Hf", "second_percent": 26, "third": "Zr", "third_percent": 7, "fourth": null, "fourth_percent": 0, "nitrogen": 44}, "nominal_atomic_percent": {"Hf": 10.99, "N": 25.39, "O": 32.32, "Y": 28.33, "Zr": 2.96}, "method": "One cell of this glass, which learned potentials quenched from the melt and DFT then relaxed. One cell's values scatter about the glass's. Springs kept the hot anions from pairing. So fast a quench leaves more disorder than a real glass has, and the composition may really crystallise or unmix. VASP then calculated the cells in r²SCAN+rVV10 at one k-point, without spin. A cell counts as relaxed if no force is over 0.15 eV/Å. A learned potential proposes how the ions follow a strain or a field, and directions in which it slides are pinned. That can leave one cell's modulus a fifth too high. The moduli are Voigt's averages, an upper bound. Neighbours are counted within 1.32 times the cation's usual distance to its three nearest anions, and their means are over the cations. The mean bond length averages each kind of bond's median. The formation energy is from the elements' crystals and molecules, whose runs had their own cutoff and k-meshes, with no correction. The electrons' responses are plain r²SCAN's. The spectrum is of independent electrons on a finer mesh, with the empty bands raised by HSE06's shift. Tauc's line is fitted where α is 30,000 to 200,000 per cm, and no gap is given where it ends well below the cells' lowest transitions. The index is at 633 nm, from ε∞ in a finite field, with that spectrum's dispersion.", "check_against_measurements": {"summary": "Against measurements on dense films and bulk glasses of oxides and oxynitrides, this method's mean error, and its root-mean-square error in a change, were: density 1% low and 5% (45 cases); Young's modulus 18% low and 21% (29 cases); index 1% high and 3% (34 cases); dielectric constant κ 3% low and 37% (76 cases); Tauc gap 13% low and 23% (31 cases, and 1 with no value). Over amorphous materials of all sorts, they were 1% high and 2% for 50 bond lengths, and 1% high and 13% for 53 coordination numbers. No formation energy or thermal conductivity was compared.", "properties": {"density": {"bar": "met", "least_change_taken_as_resolved": "12%"}, "Young's modulus": {"bar": "missed, with an error in a change of 21% (23% among films), against a bar of 11% and 64% for predicting no change", "least_change_taken_as_resolved": "26%"}, "refractive index": {"bar": "missed, with an error in a change of 4.1% among films, against a bar of 3.5% and 19% for predicting no change", "least_change_taken_as_resolved": "7%"}, "dielectric constant κ": {"bar": "missed, with an error in a change of 37% (45% among films), against a bar of 15% and 90% for predicting no change", "least_change_taken_as_resolved": "57%"}, "Tauc gap": {"bar": "missed, with an error in a change of 23%, against a bar of 9% and 39% for predicting no change", "least_change_taken_as_resolved": "26%"}, "mean bond length": {"bar": "missed, with an error in a change of 2.7% among films, against a bar of 2% and 22% for predicting no change", "least_change_taken_as_resolved": "4%"}, "mean coordination number": {"bar": "missed, with an error in a change of 13% (15% among films), against a bar of 10% and 69% for predicting no change", "least_change_taken_as_resolved": "17%"}}}, "atoms_in_the_cell": {"Hf": 11, "N": 25, "O": 31, "Y": 27, "Zr": 3}, "density_g_per_cm3": 6.301, "youngs_modulus_gpa": 105.839, "mean_coordination": 5.488, "mean_bond_length_angstrom": 2.237, "formation_energy_ev_per_atom": -2.8, "static_dielectric_constant": 22.519, "refractive_index": 2.336, "tauc_gap_ev": 3.438, "bulk_modulus_gpa": 107.269, "shear_modulus_gpa": 39.624, "electronic_dielectric_constant": 5.118, "hse06_gap_between_levels_at_gamma_ev": 3.316, "failures": [], "structure_from_the_learned_potential": {"cubic_cell_side_angstrom": 11.307, "positions_angstrom": {"Hf": [[2.475, 3.173, 7.897], [0.007, 4.92, 5.632], [3.086, 0.458, 5.207], [8.054, 4.205, 11.105], [8.018, 2.905, 5.508], [1.435, 6.798, 7.635], [0.052, 1.905, 9.53], [3.426, 6.064, 5.267], [7.017, 4.068, 2.707], [4.673, 9.076, 5.881], [10.986, 3.85, 1.799]], "N": [[11.224, 4.541, 3.628], [11.025, 7.034, 4.68], [8.74, 3.592, 1.699], [6.548, 2.813, 6.881], [1.954, 1.32, 8.597], [3.922, 10.783, 6.805], [6.882, 3.05, 9.843], [8.292, 11.114, 10.573], [0.713, 9.065, 2.646], [1.969, 5.048, 6.414], [1.245, 11.228, 5.569], [9.665, 3.076, 10.209], [5.83, 8.244, 7.367], [1.504, 4.695, 1.192], [3.143, 7.767, 6.687], [5.698, 9.523, 1.932], [7.913, 6.22, 10.672], [5.924, 4.27, 0.865], [7.78, 4.822, 4.536], [6.666, 2.4, 3.834], [10.007, 3.38, 6.41], [3.999, 3.385, 9.153], [10.321, 0.691, 8.245], [10.838, 6.08, 7.417], [0.306, 0.433, 10.901]], "O": [[8.519, 0.94, 5.6], [10.961, 8.453, 10.592], [2.223, 6.843, 9.464], [8.822, 8.998, 8.101], [3.911, 1.509, 3.604], [3.521, 2.194, 6.33], [8.603, 8.303, 2.258], [9.964, 9.996, 5.546], [4.968, 5.188, 6.302], [3.45, 9.957, 4.257], [6.82, 0.027, 7.925], [3.701, 4.566, 3.874], [2.942, 9.532, 9.448], [5.757, 8.507, 10.225], [1.097, 3.901, 9.225], [6.43, 1.138, 1.096], [0.623, 8.672, 7.241], [6.75, 6.442, 2.426], [10.356, 6.025, 1.549], [4.906, 0.621, 10.112], [3.328, 7.267, 0.795], [3.374, 2.389, 0.497], [2.63, 10.326, 0.885], [8.172, 7.885, 4.909], [2.637, 7.299, 3.858], [6.31, 10.071, 4.7], [7.726, 5.819, 7.712], [5.222, 7.508, 4.529], [0.746, 2.135, 2.244], [4.86, 6.171, 9.544], [9.846, 0.026, 2.327]], "Y": [[5.832, 4.449, 8.365], [1.778, 8.511, 10.995], [0.688, 11.292, 1.763], [9.23, 6.196, 3.501], [6.768, 6.371, 5.806], [8.817, 1.229, 0.873], [9.962, 7.911, 6.495], [4.97, 3.235, 5.11], [10.043, 10.236, 9.62], [6.229, 10.478, 11.116], [5.672, 6.577, 0.419], [7.374, 7.65, 8.92], [2.771, 0.576, 10.624], [4.991, 1.134, 7.917], [8.152, 1.499, 8.771], [3.503, 8.891, 2.333], [9.583, 4.609, 8.285], [1.819, 10.53, 7.746], [5.811, 0.437, 3.122], [1.372, 8.906, 4.899], [9.935, 9.499, 3.441], [9.43, 7.471, 0.418], [2.685, 3.18, 2.417], [1.026, 6.499, 2.632], [2.616, 4.876, 10.595], [7.808, 10.29, 6.351], [10.616, 0.98, 6.069]], "Zr": [[5.366, 2.551, 11.152], [6.705, 8.345, 3.227], [4.261, 7.957, 8.763]]}}, "structure_relaxed_by_dft": {"cubic_cell_side_angstrom": 11.306, "positions_angstrom": {"Hf": [[2.477, 3.186, 7.908], [11.303, 4.937, 5.629], [3.076, 0.462, 5.193], [8.069, 4.205, 11.103], [8.002, 2.908, 5.503], [1.435, 6.81, 7.648], [0.057, 1.892, 9.541], [3.436, 6.072, 5.259], [6.993, 4.084, 2.693], [4.67, 9.081, 5.874], [10.988, 3.856, 1.782]], "N": [[11.215, 4.534, 3.622], [11.012, 7.029, 4.681], [8.731, 3.609, 1.71], [6.541, 2.81, 6.885], [1.968, 1.329, 8.616], [3.916, 10.802, 6.791], [6.905, 3.042, 9.831], [8.317, 11.084, 10.575], [0.706, 9.048, 2.635], [1.957, 5.072, 6.401], [1.239, 11.214, 5.56], [9.689, 3.074, 10.239], [5.829, 8.255, 7.361], [1.504, 4.71, 1.181], [3.124, 7.785, 6.666], [5.712, 9.473, 1.904], [7.931, 6.219, 10.679], [5.906, 4.278, 0.851], [7.767, 4.821, 4.54], [6.646, 2.405, 3.836], [10.001, 3.39, 6.428], [4.012, 3.388, 9.16], [10.328, 0.69, 8.244], [10.84, 6.088, 7.427], [0.309, 0.402, 10.899]], "O": [[8.49, 0.937, 5.65], [10.977, 8.448, 10.581], [2.25, 6.854, 9.462], [8.806, 8.993, 8.094], [3.907, 1.524, 3.602], [3.487, 2.206, 6.326], [8.611, 8.278, 2.279], [9.959, 10.005, 5.555], [4.959, 5.195, 6.315], [3.456, 9.966, 4.248], [6.814, 0.027, 7.944], [3.693, 4.568, 3.871], [2.936, 9.552, 9.457], [5.756, 8.513, 10.23], [1.099, 3.92, 9.225], [6.446, 1.137, 1.084], [0.614, 8.675, 7.261], [6.756, 6.406, 2.446], [10.36, 6.024, 1.524], [4.903, 0.624, 10.109], [3.355, 7.264, 0.775], [3.377, 2.376, 0.496], [2.641, 10.322, 0.907], [8.167, 7.885, 4.931], [2.634, 7.306, 3.849], [6.316, 10.062, 4.683], [7.734, 5.815, 7.709], [5.21, 7.499, 4.526], [0.741, 2.139, 2.21], [4.893, 6.188, 9.542], [9.837, 0.01, 2.325]], "Y": [[5.839, 4.458, 8.361], [1.782, 8.513, 11.013], [0.686, 11.278, 1.769], [9.214, 6.176, 3.485], [6.765, 6.371, 5.812], [8.833, 1.217, 0.856], [9.954, 7.913, 6.506], [4.946, 3.241, 5.115], [10.055, 10.217, 9.593], [6.24, 10.49, 11.103], [5.664, 6.597, 0.441], [7.367, 7.641, 8.928], [2.777, 0.552, 10.634], [4.982, 1.133, 7.925], [8.159, 1.514, 8.719], [3.506, 8.875, 2.343], [9.599, 4.621, 8.301], [1.823, 10.538, 7.747], [5.809, 0.455, 3.112], [1.369, 8.896, 4.903], [9.939, 9.485, 3.453], [9.44, 7.496, 0.421], [2.696, 3.174, 2.397], [1.022, 6.482, 2.654], [2.635, 4.889, 10.603], [7.791, 10.266, 6.366], [10.601, 0.962, 6.064]], "Zr": [[5.358, 2.561, 11.122], [6.709, 8.336, 3.241], [4.272, 7.967, 8.785]]}}, "run_times": ["melt and quench on the learned potential PET-MAD-S 1.6 (with VASP's single points, to correct its pressure), 6 runs (97 to 104 atoms): 6,343 to 9,813 s each on 4 vCPUs (AMD EPYC).", "r²SCAN+rVV10 relaxation in VASP, 6 runs (97 to 104 atoms): 430 to 2,096 s each on 16 vCPUs (AMD EPYC, Intel Xeon).", "r²SCAN response to a field in VASP, 4 runs (97 to 104 atoms): 2,278 to 3,383 s each on 16 vCPUs (AMD EPYC).", "r²SCAN+rVV10 force constants in VASP, 4 runs (97 to 104 atoms): 646 to 1,517 s each on 16 vCPUs (AMD EPYC, Intel Xeon).", "r²SCAN+rVV10 elastic constants in VASP, 6 runs (97 to 104 atoms): 936 to 1,872 s each on 16 vCPUs (AMD EPYC, Intel Xeon).", "HSE06 levels in VASP, 4 runs (97 to 104 atoms): 364 to 566 s each on 16 vCPUs (AMD EPYC, Intel Xeon).", "r²SCAN optical spectrum in VASP, 4 runs (97 to 104 atoms): 714 to 1,398 s each on 16 vCPUs (AMD EPYC, Intel Xeon)."]}